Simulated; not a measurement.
{"material": "amorphous SiO₂/largely crystalline HfO₂ with an oxide layer of 75% Be and 25% Tb", "family": "dipole layers between amorphous silica and largely crystalline hafnia", "design": {"dopant": "Be", "codopant": "Tb", "share": 25}, "added_cations_1e14_per_cm2": {"Be": 5.44, "Tb": 1.81}, "method": "Learned potentials made this structure. NEP89 quenched the two films, and PET-MAD relaxed them, and then, with every mass set to 25 u, melted the middle of the stack at 5000 K, held it at 3200 K for 4.5 ps, cooled it to 1400 K in 9 ps and then to 100 K, and relaxed it. r²SCAN in our DFT code at 500 eV (PAW, Γ point, dipole correction) then relaxed it for up to 12 steps, towards 0.12 eV/Å. Atoms tagged 0 stayed where the potentials put them, and those tagged 2 moved as one body. The undoped stacks' and crystalline oxides' values were calculated beforehand in our DFT code, with the same PAW files. A threshold shift is the vacuum step of a blank, which is the same stack with a layer of HfO₂, less this stack's. The learned potential is poor for open 4f shells, so it melted Y in place of Tb, and only the DFT relaxation tells the two apart. There Tb is trivalent, with its 4f electrons held in the core, so their levels are left out of the gap.", "check_against_measurements": "This method missed its check: for six elements, differences between mean shifts were 0.32 V off, where 0.25 was allowed and predicting no change gives 0.44. That supports a large change's direction, and not its size. The other quantities are unchecked. No measured shift was compared for Be. No measured shift was compared for Tb.", "limits": "There is no silicon channel, gate metal or fixed charge, and the layer was put at the interface by hand. The potentials have no explicit long-range electrostatics. PET-MAD's energies favour large dipoles more than r²SCAN's do, so it probably exaggerates differences between layers. The slab's free faces can set its gap. The melt's height is fixed by an assumed volume for each oxide, which the added thickness mostly repeats.", "note": "This is one small glass. Its step scatters from glass to glass by 0.6 to 1.2 V, depending on the layer, so only the mean of many is a prediction. A state's shares are as our DFT code divides it among the atoms, and another division would give other shares.", "caution": "Some of these results are doubtful; see the notes after them.", "zero_of_the_shifts": "The blank only adds HfO₂ to HfO₂, which should shift nothing, yet its vacuum step lies 0.26 ± 0.05 V from that of the stack with no layer, for an unknown cause. So the zero of these shifts is unsure by about that much, and those from the blank were mostly more negative than the measured ones. This layer's mean shift is negative from the blank and positive from the stack with no layer, so the calculation doesn't show which way it moves a threshold.", "threshold_shift_of_all_cells_V": {"mean": -0.131, "standard_error": 0.073, "cells": 128, "mean_from_the_stack_with_no_layer": 0.133}, "r2SCAN": {"vacuum_step_hafnia_less_silica_eV": -2.126, "slab_gap_eV": 4.102, "highest_filled_state_shares": {"Si": 0.03, "O": 0.93, "Hf": 0.0, "Be": 0.02, "Tb": 0.01}, "lowest_empty_state_shares": {"Si": 0.0, "O": 0.39, "Hf": 0.6, "Be": 0.0, "Tb": 0.0}, "threshold_shift_V": 0.105, "largest_force_left_eV_per_angstrom": 0.284, "dopants": {"Be": {"effective_coordination_number": 3.17, "oxygen_bond_angstrom": 1.593, "share_of_its_oxygens_on_Si": 0.5, "share_of_its_oxygens_on_Hf": 0.67}, "Tb": {"effective_coordination_number": 5.45, "oxygen_bond_angstrom": 2.33, "share_of_its_oxygens_on_Si": 0.33, "share_of_its_oxygens_on_Hf": 0.67}}, "Si_O_Si_bridges": 40, "oxygens_on_one_Si": 16, "O_O_bonds": 0}, "structure_from_the_learned_potentials": {"cell_angstrom": [10.5, 10.5, 28.0], "elements": "Si O O Si O O Si O O O O O O O O O O O Si Si O Si O O O O Si Si O O Si O O Si Si O Si O Si Si O O O O Si Si O O O O O O O Si Si O O O Si Si Si O O Si O O O Si O O O Si O Hf Hf O Hf O O O Hf O O Hf O O O O O O Hf Hf Hf O O O O Hf O Hf Hf O O Hf Hf O O Hf O Hf Hf O Hf O Hf O Hf O O O O O Hf O O Hf O O O Hf O O O O O O O O O O O Hf O Hf Be O Tb O O Tb Be O O Be O Be Be O Be O O", "tags": "11011001011100100110111101100100010001010000011110010010001101101000101011122212211221222112121122221112122112222112111122112212112121122122111211111111111111111", "positions_angstrom": [[3.005, 8.349, 10.57], [3.341, 6.92, 9.812], [6.627, 9.704, 5.547], [9.297, 1.98, 11.923], [8.011, 4.207, 15.229], [6.718, 4.893, 7.741], [4.509, 2.993, 8.454], [5.885, 2.912, 9.294], [7.6, 8.615, 7.839], [10.241, 0.843, 12.519], [5.543, 6.04, 11.636], [6.877, 9.623, 10.453], [5.556, 5.339, 5.403], [1.045, 4.351, 6.064], [3.91, 9.609, 9.948], [8.348, 3.036, 8.404], [1.243, 9.675, 5.678], [7.47, 4.691, 10.342], [9.315, 4.04, 14.193], [0.204, 8.68, 6.454], [5.711, 4.336, 13.621], [7.306, 10.252, 11.89], [3.278, 8.308, 12.14], [9.283, 9.071, 10.013], [4.457, 6.346, 7.523], [7.858, 1.242, 11.609], [4.678, 5.304, 12.82], [7.862, 9.688, 6.624], [9.864, 2.401, 6.367], [10.173, 3.027, 15.174], [4.021, 10.445, 8.563], [7.293, 3.114, 5.956], [2.915, 6.08, 5.43], [0.779, 2.226, 9.796], [3.371, 5.82, 8.586], [4.822, 3.277, 6.874], [7.117, 3.914, 8.984], [0.592, 0.622, 9.499], [1.555, 5.878, 6.32], [7.047, 6.097, 11.037], [3.652, 4.265, 9.003], [3.831, 10.454, 5.443], [1.917, 5.953, 7.901], [3.85, 1.557, 8.653], [6.113, 4.17, 6.402], [2.888, 2.878, 12.065], [7.254, 7.167, 9.844], [1.919, 2.796, 13.353], [6.021, 10.348, 12.94], [1.891, 1.73, 6.296], [5.171, 9.845, 7.582], [2.078, 2.577, 10.698], [8.015, 0.734, 7.112], [0.844, 2.901, 6.8], [1.148, 9.232, 15.084], [9.223, 9.119, 5.946], [2.683, 10.059, 7.728], [0.941, 3.118, 8.414], [0.297, 9.52, 9.539], [7.776, 8.64, 9.481], [2.395, 0.167, 6.241], [0.116, 8.88, 13.855], [9.731, 1.594, 17.112], [8.362, 2.306, 6.933], [1.42, 8.735, 10.388], [4.749, 7.971, 5.524], [0.517, 7.113, 6.062], [4.431, 6.442, 5.909], [8.039, 6.54, 12.215], [0.293, 8.938, 8.061], [9.957, 2.665, 10.609], [5.069, 9.499, 5.983], [2.538, 8.366, 14.843], [6.228, 2.044, 18.343], [2.48, 2.019, 15.049], [3.751, 9.005, 20.777], [4.869, 7.256, 21.066], [6.234, 0.254, 22.538], [8.279, 7.727, 15.199], [3.75, 5.51, 20.778], [4.866, 0.255, 21.063], [10.094, 3.571, 18.89], [9.774, 5.567, 16.868], [7.532, 8.999, 22.167], [3.751, 2.007, 20.776], [2.981, 8.684, 17.685], [9.002, 5.502, 20.778], [6.278, 2.0, 20.58], [8.676, 0.249, 22.589], [8.913, 3.259, 12.863], [9.3, 7.444, 17.099], [2.284, 9.004, 22.171], [3.496, 3.856, 17.521], [3.427, 3.757, 22.59], [2.652, 5.751, 17.838], [4.295, 1.966, 17.718], [8.676, 3.748, 22.587], [4.866, 3.758, 21.064], [8.681, 7.251, 22.595], [7.529, 1.999, 22.164], [3.95, 10.495, 17.249], [10.377, 7.572, 18.857], [3.988, 1.707, 12.298], [2.281, 2.006, 22.166], [6.005, 3.745, 15.444], [0.985, 3.756, 22.54], [9.003, 8.999, 20.777], [1.194, 9.112, 18.488], [5.314, 5.284, 16.722], [10.12, 7.251, 21.069], [10.116, 3.751, 21.064], [1.032, 8.994, 20.586], [7.531, 5.5, 22.167], [10.283, 0.133, 18.955], [6.692, 9.113, 18.465], [3.433, 7.258, 22.597], [0.947, 2.037, 18.492], [8.382, 9.427, 17.214], [6.493, 1.93, 16.255], [5.591, 9.128, 16.722], [6.28, 8.997, 20.582], [6.239, 7.251, 22.54], [9.202, 7.332, 13.535], [9.004, 0.455, 14.782], [6.235, 3.754, 22.538], [2.281, 5.506, 22.17], [5.184, 0.047, 18.924], [1.028, 1.999, 20.582], [5.077, 3.925, 18.971], [9.217, 3.715, 17.059], [6.279, 5.501, 20.582], [1.793, 2.795, 16.785], [1.029, 5.5, 20.584], [2.238, 3.64, 19.1], [4.021, 6.403, 13.884], [3.427, 0.257, 22.588], [9.0, 1.998, 20.774], [2.196, 0.433, 18.259], [0.99, 7.25, 22.545], [0.985, 0.256, 22.539], [7.637, 7.14, 18.227], [6.323, 5.614, 18.517], [5.148, 7.23, 18.86], [10.117, 0.25, 21.064], [8.982, 0.34, 17.944], [0.493, 8.655, 16.513], [7.272, 9.88, 15.172], [1.111, 0.382, 15.262], [3.931, 3.434, 15.51], [3.848, 7.117, 16.56], [9.652, 10.288, 13.458], [3.573, 4.36, 12.071], [7.585, 0.583, 18.658], [3.232, 7.706, 13.509], [9.932, 5.523, 13.936], [4.777, 0.593, 12.667], [1.908, 5.153, 19.159], [8.32, 9.358, 12.854], [10.009, 1.364, 15.52], [7.404, 3.829, 17.953], [3.808, 0.565, 15.342]]}, "structure_after_r2SCAN": {"cell_angstrom": [10.5, 10.5, 28.0], "elements": "Si O O Si O O Si O O O O O O O O O O O Si Si O Si O O O O Si Si O O Si O O Si Si O Si O Si Si O O O O Si Si O O O O O O O Si Si O O O Si Si Si O O Si O O O Si O O O Si O Hf Hf O Hf O O O Hf O O Hf O O O O O O Hf Hf Hf O O O O Hf O Hf Hf O O Hf Hf O O Hf O Hf Hf O Hf O Hf O Hf O O O O O Hf O O Hf O O O Hf O O O O O O O O O O O Hf O Hf Be O Tb O O Tb Be O O Be O Be Be O Be O O", "tags": "11011001011100100110111101100100010001010000011110010010001101101000101011122212211221222112121122221112122112222112111122112212112121122122111211111111111111111", "positions_angstrom": [[3.014, 8.345, 10.537], [3.326, 6.913, 9.799], [6.627, 9.704, 5.547], [9.354, 1.951, 11.834], [8.196, 4.284, 15.107], [6.718, 4.893, 7.741], [4.509, 2.993, 8.454], [5.88, 2.926, 9.306], [7.6, 8.615, 7.839], [10.338, 0.808, 12.358], [5.549, 6.061, 11.482], [6.855, 9.596, 10.466], [5.556, 5.339, 5.403], [1.045, 4.351, 6.064], [3.91, 9.598, 9.93], [8.348, 3.036, 8.404], [1.243, 9.675, 5.678], [7.52, 4.676, 10.332], [9.466, 4.042, 14.049], [0.204, 8.68, 6.454], [5.932, 4.288, 13.358], [7.298, 10.278, 11.876], [3.323, 8.236, 12.088], [9.288, 9.122, 10.007], [4.457, 6.346, 7.523], [7.915, 1.227, 11.519], [4.802, 5.227, 12.665], [7.862, 9.688, 6.624], [9.864, 2.401, 6.367], [10.29, 2.998, 15.031], [4.021, 10.445, 8.563], [7.293, 3.114, 5.956], [2.915, 6.08, 5.43], [0.843, 2.204, 9.773], [3.371, 5.82, 8.586], [4.822, 3.277, 6.874], [7.117, 3.914, 8.984], [0.614, 0.623, 9.45], [1.555, 5.878, 6.32], [7.088, 6.092, 10.982], [3.652, 4.265, 9.003], [3.831, 10.454, 5.443], [1.917, 5.953, 7.901], [3.85, 1.557, 8.653], [6.113, 4.17, 6.402], [2.907, 2.838, 12.064], [7.362, 7.161, 9.821], [1.852, 2.977, 13.289], [6.126, 10.438, 13.032], [1.891, 1.73, 6.296], [5.171, 9.845, 7.582], [2.182, 2.439, 10.682], [8.015, 0.734, 7.112], [0.844, 2.901, 6.8], [1.346, 9.137, 14.87], [9.223, 9.119, 5.946], [2.683, 10.059, 7.728], [0.941, 3.118, 8.414], [0.31, 9.531, 9.529], [7.794, 8.662, 9.476], [2.395, 0.167, 6.241], [0.289, 8.828, 13.652], [9.963, 1.516, 16.941], [8.362, 2.306, 6.933], [1.423, 8.743, 10.392], [4.749, 7.971, 5.524], [0.517, 7.113, 6.062], [4.431, 6.442, 5.909], [8.012, 6.502, 12.223], [0.293, 8.938, 8.061], [10.042, 2.703, 10.578], [5.069, 9.499, 5.983], [2.706, 8.224, 14.7], [6.495, 1.931, 18.091], [2.724, 1.926, 14.703], [4.02, 8.86, 20.527], [5.138, 7.112, 20.816], [6.503, 0.109, 22.288], [8.519, 7.624, 15.031], [4.019, 5.365, 20.528], [5.135, 0.111, 20.813], [10.406, 3.482, 18.67], [10.094, 5.472, 16.651], [7.801, 8.854, 21.917], [4.02, 1.863, 20.526], [3.232, 8.56, 17.442], [9.271, 5.358, 20.528], [6.547, 1.855, 20.33], [8.945, 0.105, 22.339], [8.944, 3.19, 12.81], [9.545, 7.323, 16.898], [2.552, 8.859, 21.921], [3.732, 3.695, 17.258], [3.696, 3.613, 22.34], [2.89, 5.594, 17.604], [4.581, 1.812, 17.409], [8.945, 3.603, 22.338], [5.135, 3.614, 20.814], [8.95, 7.107, 22.345], [7.798, 1.854, 21.914], [4.206, 10.352, 16.979], [10.648, 7.43, 18.63], [3.852, 1.635, 12.725], [2.55, 1.861, 21.916], [6.236, 3.661, 15.16], [1.254, 3.611, 22.29], [9.272, 8.854, 20.527], [1.454, 8.984, 18.251], [5.564, 5.132, 16.479], [10.389, 7.106, 20.819], [10.385, 3.606, 20.814], [1.301, 8.85, 20.337], [7.8, 5.355, 21.917], [10.539, -0.004, 18.711], [6.926, 8.962, 18.231], [3.702, 7.113, 22.347], [1.208, 1.889, 18.229], [8.626, 9.295, 17.046], [6.812, 1.879, 16.017], [5.82, 8.995, 16.488], [6.548, 8.853, 20.333], [6.508, 7.107, 22.29], [9.362, 7.284, 13.336], [9.266, 0.375, 14.662], [6.504, 3.609, 22.288], [2.55, 5.362, 21.92], [5.398, -0.107, 18.659], [1.297, 1.855, 20.332], [5.306, 3.773, 18.721], [9.451, 3.659, 16.904], [6.548, 5.356, 20.332], [2.065, 2.612, 16.512], [1.298, 5.355, 20.334], [2.505, 3.472, 18.849], [4.166, 6.281, 13.782], [3.696, 0.112, 22.338], [9.27, 1.854, 20.524], [2.473, 0.301, 18.018], [1.258, 7.106, 22.295], [1.254, 0.111, 22.289], [7.878, 6.993, 18.002], [6.559, 5.473, 18.275], [5.388, 7.095, 18.614], [10.386, 0.105, 20.815], [9.221, 0.207, 17.735], [0.688, 8.598, 16.306], [7.488, 9.791, 14.976], [1.477, 0.265, 15.018], [4.178, 3.306, 15.247], [4.074, 6.952, 16.307], [9.811, 10.238, 13.305], [3.71, 4.249, 11.957], [7.812, 0.454, 18.435], [3.362, 7.578, 13.398], [10.127, 5.485, 13.708], [4.761, 0.592, 13.435], [2.129, 4.977, 18.896], [8.384, 9.362, 12.779], [10.14, 1.394, 15.36], [7.678, 3.716, 17.848], [4.226, 0.427, 14.945]]}, "notes_on_the_results": {"known_limit": "Where our DFT code holds a lanthanide's 4f shell in the core, it uses pslibrary's PAW files with an added f projector. That projector was set by agreement with VASP, so a repeat in VASP isn't wholly independent. "}, "run_times": ["melt and quench of 2 cells with the learned potential PET-MAD, 64 runs (161 atoms): 2,638 to 6,477 s each on 4 vCPUs (AMD EPYC, Intel Xeon).", "r²SCAN relaxation in our DFT code, 128 runs (161 atoms): 132 to 972 s each on 16 vCPUs (AMD EPYC, Intel Xeon).", "HSE06 single point in our DFT code, 4 runs (161 atoms): 801 to 875 s each on 16 vCPUs (AMD EPYC, Intel Xeon)."]}